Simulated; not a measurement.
{"material": "amorphous NbTaO₅ on Si", "family": "amorphous insulators on silicon, germanium and other cubic channels", "design": {"channel": "Si", "host": "Nb", "guest": "Ta", "share": 0.5, "nitrogen": 0}, "what": "one periodic stack of amorphous NbTaO₅ and Si(001), with two interfaces", "formula": "Nb16Ta16O96Si88", "method": "A stack is periodic, with two abrupt interfaces on Si(001), and has no native oxide, interlayer, hydrogen or fixed charge. The insulator has just enough extra anions to take the electrons of the faces' cut bonds. The insulator was melted and quenched between the faces by the learned potential PET-MAD, with every mass set to 25 u, under restraints that keep the channel whole, its back bonds free of anions, the anions apart and the film unpolarised. Then r²SCAN relaxed it for up to about eight steps at one k-point, with the channel's inner planes held, and lined up the two sides by the potentials at their atoms. The insulator's edges are medians over 6 cells of the glass alone, which PET-MAD quenched and r²SCAN relaxed. They are from PBE0 with 1/ε∞ of exact exchange, in one snapshot of PET-MAD's zero-point and 300 K vibrations. The channel's edges are HSE06's at r²SCAN's lattice, with the valence edge raised as spin–orbit coupling raises r²SCAN's. The code is our DFT code, but for the channel's lattice and spin–orbit shift and the glass's ε∞, which are VASP's.", "check_against_measurements": {"summary": "This method failed its check, against internal photoemission from one group on 12 channels and photoemission from seven groups on silicon. Between channels, a change in the insulator's conduction edge over the channel's valence edge was 0.68 eV off (root mean square), where 0.5 was allowed and predicting no change gives 0.70. A change of insulator was 0.69 eV off for electrons, against 0.64, and 0.87 for holes, against 0.92. Without silica, both were about twice as far off as predicting no change. Against internal photoemission, the conduction edges of insulators other than silica lay 0.5 eV too low on silicon, on average, and 0.5 eV too high on germanium. Barriers for holes were 0.7 eV too high on average, and Al₂O₃'s and HfO₂'s on silicon 0.9 to 2.3 eV too high. Nine of the alloy channels weren't compared, SiGe among them. The channel's gap, which the barrier for electrons subtracts, is unchecked, as are the density, the permittivity and the bonds.", "properties": {}}, "caveats": ["The potential feels no long-range field, and it sets where the ions near the interface end up, and so the interface's dipole. Melting eight pairs again in r²SCAN moved their mean barriers by up to 0.7 eV, and the standard errors leave that out.", "A stack has a gap if r²SCAN gives it over 0.3 eV at its one k-point. The others are averaged in, and the mean is unsound if they are the majority.", "By our own rule, a cell is partly crystallised if its cations' strongest Bragg peak is over half a perfect crystal's. Glassy ones have 0.15 to 0.4 of it, and some lie between.", "The hybrid's gaps of these glasses can miss those of real films by about 2 eV either way. Silica's is 9.9 eV against a measured 8.9 (Afanas'ev and Stesmans, 2000)."], "against_photoemission": "This very pair wasn't compared. In the check's Ta₂O₅ on Si, the barrier for holes is 0.53 eV above one group's measured value. This design may miss by another amount.", "this_stack": {"electron_barrier_ev": -0.145, "hole_barrier_ev": 4.113, "r2scan_gap_at_one_k_point_ev": 0.154}, "mean_of_all_stacks": {"electron_barrier_ev": 0.325, "hole_barrier_ev": 3.646, "percent_with_a_gap": 60.0}, "partly_crystallised": false, "strongest_bragg_peak_of_the_cations": 0.286, "mean_atom_of_the_channel_faces": {"bonds_to_insulator_anions": 2.0, "bonds_to_insulator_cations": 0.0, "bonds_along_the_face": 0.0, "share_with_under_four_bonds": 0.0}, "largest_force_left_ev_angstrom": 0.113, "quench_ps": 13.8, "structure_from_learned_potential": {"lattice_angstrom": [[10.88, 0.0, 0.0], [0.0, 10.88, 0.0], [0.0, 0.0, 34.616]], "sites_fractional": [["Si", 0.0372, 0.0273, 0.3954], ["Si", 0.2244, 0.2473, 0.3928], ["Si", 0.0013, 0.5126, 0.3913], ["Si", 0.2377, 0.6925, 0.3961], ["Si", 0.5095, 0.016, 0.3961], ["Si", 0.7273, 0.2164, 0.3975], ["Si", 0.5361, 0.5217, 0.3862], ["Si", 0.7294, 0.7334, 0.3899], ["Si", 0.114, 0.3757, 0.3516], ["Si", 0.3767, 0.1342, 0.3563], ["Si", 0.1425, 0.8702, 0.3607], ["Si", 0.3794, 0.6177, 0.3504], ["Si", 0.638, 0.3662, 0.3538], ["Si", 0.878, 0.1189, 0.357], ["Si", 0.6204, 0.8816, 0.354], ["Si", 0.872, 0.6278, 0.3514], ["Si", 0.9933, 0.2459, 0.3144], ["Si", 0.2547, 0.0004, 0.3172], ["Si", 0.0065, 0.7565, 0.3165], ["Si", 0.2475, 0.4954, 0.3133], ["Si", 0.5004, 0.2529, 0.3149], ["Si", 0.7524, 0.999, 0.3151], ["Si", 0.4999, 0.7537, 0.314], ["Si", 0.7523, 0.498, 0.3135], ["Si", 0.125, 0.125, 0.275], ["Si", 0.375, 0.375, 0.275], ["Si", 0.125, 0.625, 0.275], ["Si", 0.375, 0.875, 0.275], ["Si", 0.625, 0.125, 0.275], ["Si", 0.875, 0.375, 0.275], ["Si", 0.625, 0.625, 0.275], ["Si", 0.875, 0.875, 0.275], ["Si", 0.0, 0.0, 0.2357], ["Si", 0.25, 0.25, 0.2357], ["Si", 0.0, 0.5, 0.2357], ["Si", 0.25, 0.75, 0.2357], ["Si", 0.5, 0.0, 0.2357], ["Si", 0.75, 0.25, 0.2357], ["Si", 0.5, 0.5, 0.2357], ["Si", 0.75, 0.75, 0.2357], ["Si", 0.125, 0.375, 0.1964], ["Si", 0.375, 0.125, 0.1964], ["Si", 0.125, 0.875, 0.1964], ["Si", 0.375, 0.625, 0.1964], ["Si", 0.625, 0.375, 0.1964], ["Si", 0.875, 0.125, 0.1964], ["Si", 0.625, 0.875, 0.1964], ["Si", 0.875, 0.625, 0.1964], ["Si", 0.0, 0.25, 0.1571], ["Si", 0.25, 0.0, 0.1571], ["Si", 0.0, 0.75, 0.1571], ["Si", 0.25, 0.5, 0.1571], ["Si", 0.5, 0.25, 0.1571], ["Si", 0.75, 0.0, 0.1571], ["Si", 0.5, 0.75, 0.1571], ["Si", 0.75, 0.5, 0.1571], ["Si", 0.125, 0.125, 0.1179], ["Si", 0.375, 0.375, 0.1179], ["Si", 0.125, 0.625, 0.1179], ["Si", 0.375, 0.875, 0.1179], ["Si", 0.625, 0.125, 0.1179], ["Si", 0.875, 0.375, 0.1179], ["Si", 0.625, 0.625, 0.1179], ["Si", 0.875, 0.875, 0.1179], ["Si", 0.0026, 0.9999, 0.0759], ["Si", 0.2452, 0.2503, 0.0743], ["Si", 0.9959, 0.4966, 0.0766], ["Si", 0.2381, 0.7632, 0.0811], ["Si", 0.4948, 0.0073, 0.0801], ["Si", 0.7496, 0.2547, 0.0784], ["Si", 0.4951, 0.4999, 0.0813], ["Si", 0.7537, 0.7511, 0.0796], ["Si", 0.1099, 0.3708, 0.0329], ["Si", 0.3792, 0.1234, 0.0354], ["Si", 0.1312, 0.8783, 0.0334], ["Si", 0.3623, 0.63, 0.0489], ["Si", 0.6172, 0.3803, 0.0413], ["Si", 0.872, 0.1269, 0.039], ["Si", 0.6255, 0.882, 0.045], ["Si", 0.8702, 0.6265, 0.0378], ["Si", 0.9872, 0.2241, 0.9898], ["Si", 0.3085, 0.9563, 0.9954], ["Si", 0.0172, 0.7274, 0.9979], ["Si", 0.2287, 0.5325, 0.0067], ["Si", 0.5278, 0.2366, 0.9984], ["Si", 0.7226, 0.0221, 0.0034], ["Si", 0.4977, 0.7469, 0.0133], ["Si", 0.6999, 0.5388, 0.0037], ["O", 0.9223, 0.5205, 0.7943], ["Ta", 0.082, 0.5475, 0.8102], ["O", 0.0908, 0.7824, 0.8772], ["Ta", 0.8, 0.0774, 0.6586], ["O", 0.3729, 0.3857, 0.8743], ["Nb", 0.0779, 0.0438, 0.6956], ["Nb", 0.2594, 0.4563, 0.6712], ["O", 0.9505, 0.7068, 0.6441], ["O", 0.9395, 0.4525, 0.5934], ["O", 0.719, 0.8402, 0.7141], ["Ta", 0.3508, 0.9964, 0.7329], ["O", 0.8862, 0.0764, 0.8753], ["O", 0.7832, 0.174, 0.614], ["O", 0.6124, 0.4268, 0.8435], ["O", 0.6456, 0.3981, 0.6925], ["Nb", 0.1071, 0.354, 0.5986], ["Nb", 0.8375, 0.3938, 0.4737], ["O", 0.2434, 0.3893, 0.7191], ["O", 0.4291, 0.9373, 0.8535], ["O", 0.2947, 0.1281, 0.8779], ["O", 0.2113, 0.8933, 0.7491], ["O", 0.4076, 0.0043, 0.7824], ["O", 0.001, 0.6887, 0.5594], ["Ta", 0.058, 0.6402, 0.6095], ["O", 0.9759, 0.4735, 0.5063], ["O", 0.6783, 0.3992, 0.5971], ["O", 0.7458, 0.3292, 0.9025], ["O", 0.6098, 0.8531, 0.9155], ["O", 0.7977, 0.7774, 0.4299], ["O", 0.3029, 0.6389, 0.4366], ["Ta", 0.3249, 0.3459, 0.7689], ["O", 0.527, 0.6749, 0.8537], ["O", 0.129, 0.63, 0.9868], ["Nb", 0.9014, 0.2326, 0.8937], ["Nb", 0.0738, 0.5982, 0.5182], ["O", 0.1941, 0.7394, 0.6166], ["O", 0.7982, 0.5479, 0.8665], ["O", 0.8465, 0.8976, 0.5044], ["O", 0.9762, 0.1536, 0.6708], ["O", 0.0974, 0.1351, 0.9746], ["O", 0.5615, 0.6557, 0.7084], ["Ta", 0.3275, 0.4332, 0.5462], ["Ta", 0.0557, 0.859, 0.7698], ["O", 0.9073, 0.9355, 0.6699], ["Nb", 0.7908, 0.814, 0.9313], ["O", 0.7747, 0.9522, 0.9656], ["O", 0.1138, 0.7046, 0.7917], ["O", 0.2545, 0.3422, 0.4306], ["Ta", 0.2026, 0.6483, 0.8861], ["O", 0.3467, 0.4872, 0.9814], ["Nb", 0.833, 0.3178, 0.5813], ["O", 0.4819, 0.0841, 0.7071], ["O", 0.448, 0.7879, 0.6371], ["O", 0.4194, 0.4625, 0.7947], ["O", 0.4967, 0.3041, 0.9578], ["O", 0.1296, 0.1401, 0.408], ["O", 0.7252, 0.5008, 0.4758], ["O", 0.5963, 0.648, 0.9933], ["O", 0.4054, 0.8549, 0.7042], ["O", 0.1839, 0.9226, 0.6691], ["O", 0.3363, 0.7549, 0.9077], ["O", 0.2369, 0.537, 0.5031], ["O", 0.6912, 0.4833, 0.7742], ["Ta", 0.1887, 0.1278, 0.926], ["O", 0.068, 0.2468, 0.8957], ["O", 0.6608, 0.9726, 0.6529], ["O", 0.2646, 0.28, 0.9409], ["O", 0.8669, 0.3099, 0.839], ["O", 0.7106, 0.7298, 0.6491], ["Nb", 0.3092, 0.0527, 0.8308], ["O", 0.7336, 0.4619, 0.9648], ["Ta", 0.3728, 0.4068, 0.9328], ["Nb", 0.6947, 0.4881, 0.9114], ["O", 0.3073, 0.208, 0.7997], ["O", 0.5206, 0.2443, 0.6442], ["O", 0.8563, 0.8432, 0.8838], ["O", 0.6203, 0.1165, 0.4074], ["O", 0.1079, 0.6155, 0.4005], ["O", 0.0415, 0.7207, 0.4809], ["Ta", 0.5624, 0.234, 0.6962], ["O", 0.0024, 0.0134, 0.7418], ["O", 0.2359, 0.5253, 0.9206], ["O", 0.464, 0.3047, 0.7366], ["O", 0.9854, 0.9727, 0.4365], ["O", 0.1637, 0.5226, 0.5702], ["O", 0.2931, 0.0117, 0.9521], ["O", 0.7408, 0.6558, 0.9286], ["Nb", 0.6715, 0.5356, 0.7228], ["O", 0.4204, 0.5225, 0.5823], ["O", 0.1745, 0.4207, 0.7893], ["O", 0.9772, 0.7751, 0.7292], ["O", 0.7772, 0.2684, 0.4389], ["O", 0.0679, 0.544, 0.8631], ["O", 0.6271, 0.1279, 0.9887], ["O", 0.4782, 0.4618, 0.4258], ["O", 0.9433, 0.7714, 0.9593], ["Nb", 0.9168, 0.8396, 0.4646], ["O", 0.8156, 0.3095, 0.5287], ["O", 0.4204, 0.4557, 0.6548], ["O", 0.6293, 0.6279, 0.4014], ["O", 0.4335, 0.943, 0.426], ["O", 0.2923, 0.6079, 0.8427], ["O", 0.5216, 0.5107, 0.9118], ["O", 0.725, 0.1652, 0.6991], ["Nb", 0.3359, 0.474, 0.4548], ["O", 0.418, 0.4103, 0.4993], ["Ta", 0.4802, 0.8077, 0.8843], ["Ta", 0.2949, 0.7861, 0.6617], ["Nb", 0.5928, 0.8152, 0.6732], ["O", 0.9481, 0.8967, 0.8114], ["O", 0.2209, 0.3105, 0.6378], ["Nb", 0.784, 0.4488, 0.8236], ["O", 0.9949, 0.2313, 0.5894], ["O", 0.9025, 0.2451, 0.9515], ["O", 0.8217, 0.5973, 0.7074], ["O", 0.1597, 0.9765, 0.8261], ["O", 0.2255, 0.1164, 0.7167], ["O", 0.4402, 0.3015, 0.5691], ["O", 0.262, 0.6337, 0.6843], ["Nb", 0.4578, 0.503, 0.8471], ["Ta", 1.0, 0.9251, 0.8641], ["O", 0.4078, 0.8421, 0.9885], ["Ta", 0.5113, 0.3853, 0.6093], ["Ta", 0.8559, 0.7663, 0.6894], ["O", 0.1061, 0.4998, 0.642], ["O", 0.9427, 0.4557, 0.4305], ["O", 0.0897, 0.003, 0.9039], ["O", 0.2089, 0.3074, 0.556]]}, "structure_after_r2scan": {"lattice_angstrom": [[10.88, 0.0, 0.0], [0.0, 10.88, 0.0], [0.0, 0.0, 34.616]], "sites_fractional": [["Si", 0.0368, 0.0284, 0.3945], ["Si", 0.2231, 0.2473, 0.3908], ["Si", 0.0045, 0.515, 0.3894], ["Si", 0.2378, 0.6952, 0.3935], ["Si", 0.5082, 0.0147, 0.3957], ["Si", 0.7255, 0.2138, 0.3959], ["Si", 0.5377, 0.5219, 0.3841], ["Si", 0.7284, 0.7341, 0.3888], ["Si", 0.1139, 0.3763, 0.3506], ["Si", 0.3773, 0.1347, 0.3565], ["Si", 0.1421, 0.8729, 0.3599], ["Si", 0.3797, 0.6191, 0.3492], ["Si", 0.6383, 0.3648, 0.353], ["Si", 0.8771, 0.1181, 0.3564], ["Si", 0.62, 0.8827, 0.354], ["Si", 0.8719, 0.6293, 0.3512], ["Si", 0.9925, 0.2453, 0.3138], ["Si", 0.2553, 0.0025, 0.3166], ["Si", 0.0068, 0.7568, 0.316], ["Si", 0.2481, 0.4957, 0.3126], ["Si", 0.4996, 0.2522, 0.3144], ["Si", 0.7517, 0.9979, 0.3146], ["Si", 0.502, 0.7547, 0.3134], ["Si", 0.7527, 0.4982, 0.3132], ["Si", 0.125, 0.125, 0.275], ["Si", 0.375, 0.375, 0.275], ["Si", 0.125, 0.625, 0.275], ["Si", 0.375, 0.875, 0.275], ["Si", 0.625, 0.125, 0.275], ["Si", 0.875, 0.375, 0.275], ["Si", 0.625, 0.625, 0.275], ["Si", 0.875, 0.875, 0.275], ["Si", 0.0, 0.0, 0.2357], ["Si", 0.25, 0.25, 0.2357], ["Si", 0.0, 0.5, 0.2357], ["Si", 0.25, 0.75, 0.2357], ["Si", 0.5, 0.0, 0.2357], ["Si", 0.75, 0.25, 0.2357], ["Si", 0.5, 0.5, 0.2357], ["Si", 0.75, 0.75, 0.2357], ["Si", 0.125, 0.375, 0.1964], ["Si", 0.375, 0.125, 0.1964], ["Si", 0.125, 0.875, 0.1964], ["Si", 0.375, 0.625, 0.1964], ["Si", 0.625, 0.375, 0.1964], ["Si", 0.875, 0.125, 0.1964], ["Si", 0.625, 0.875, 0.1964], ["Si", 0.875, 0.625, 0.1964], ["Si", 0.0, 0.25, 0.1571], ["Si", 0.25, 0.0, 0.1571], ["Si", 0.0, 0.75, 0.1571], ["Si", 0.25, 0.5, 0.1571], ["Si", 0.5, 0.25, 0.1571], ["Si", 0.75, 0.0, 0.1571], ["Si", 0.5, 0.75, 0.1571], ["Si", 0.75, 0.5, 0.1571], ["Si", 0.125, 0.125, 0.1179], ["Si", 0.375, 0.375, 0.1179], ["Si", 0.125, 0.625, 0.1179], ["Si", 0.375, 0.875, 0.1179], ["Si", 0.625, 0.125, 0.1179], ["Si", 0.875, 0.375, 0.1179], ["Si", 0.625, 0.625, 0.1179], ["Si", 0.875, 0.875, 0.1179], ["Si", 0.0039, 0.9999, 0.0758], ["Si", 0.2455, 0.2492, 0.0744], ["Si", 0.9962, 0.4959, 0.0765], ["Si", 0.2422, 0.7596, 0.0808], ["Si", 0.4947, 0.0075, 0.0802], ["Si", 0.7528, 0.2516, 0.078], ["Si", 0.4943, 0.4999, 0.0818], ["Si", 0.7542, 0.751, 0.0796], ["Si", 0.1108, 0.3693, 0.0327], ["Si", 0.3793, 0.1238, 0.0349], ["Si", 0.1354, 0.8783, 0.0342], ["Si", 0.3648, 0.6273, 0.0473], ["Si", 0.6169, 0.3792, 0.0429], ["Si", 0.8758, 0.1249, 0.0365], ["Si", 0.6249, 0.8817, 0.0455], ["Si", 0.8726, 0.6275, 0.0377], ["Si", 0.9937, 0.2274, 0.9883], ["Si", 0.3097, 0.955, 0.9959], ["Si", 0.0232, 0.7292, 0.9994], ["Si", 0.2277, 0.5299, 0.0062], ["Si", 0.5294, 0.2383, 0.9993], ["Si", 0.7193, 0.0208, 0.0037], ["Si", 0.4994, 0.7478, 0.0128], ["Si", 0.6989, 0.5393, 0.0064], ["O", 0.9337, 0.5093, 0.7921], ["Ta", 0.0954, 0.5354, 0.8058], ["O", 0.0805, 0.7693, 0.8762], ["Ta", 0.8292, 0.0758, 0.6569], ["O", 0.3853, 0.3811, 0.8706], ["Nb", 0.1044, 0.0417, 0.6943], ["Nb", 0.2786, 0.4569, 0.6659], ["O", 0.9925, 0.7139, 0.6449], ["O", 0.9536, 0.443, 0.5887], ["O", 0.7463, 0.8341, 0.7094], ["Ta", 0.3793, 0.9893, 0.7263], ["O", 0.8849, 0.0743, 0.8789], ["O", 0.8064, 0.173, 0.6132], ["O", 0.6146, 0.4052, 0.8337], ["O", 0.6695, 0.3877, 0.6976], ["Nb", 0.121, 0.3521, 0.5939], ["Nb", 0.8461, 0.39, 0.4705], ["O", 0.2574, 0.3897, 0.7135], ["O", 0.4764, 0.9368, 0.8487], ["O", 0.3048, 0.1054, 0.874], ["O", 0.2378, 0.883, 0.7422], ["O", 0.4392, 0.0001, 0.7747], ["O", 0.0175, 0.69, 0.5593], ["Ta", 0.0918, 0.6493, 0.607], ["O", 0.9837, 0.4751, 0.5053], ["O", 0.6931, 0.3923, 0.5913], ["O", 0.7494, 0.3366, 0.9014], ["O", 0.6133, 0.8049, 0.9156], ["O", 0.7937, 0.7792, 0.4294], ["O", 0.3078, 0.6389, 0.4336], ["Ta", 0.3316, 0.33, 0.7633], ["O", 0.5277, 0.6607, 0.8451], ["O", 0.1295, 0.6281, 0.9857], ["Nb", 0.9072, 0.2342, 0.8928], ["Nb", 0.0814, 0.6005, 0.5154], ["O", 0.2278, 0.7492, 0.6103], ["O", 0.7836, 0.5531, 0.8633], ["O", 0.8482, 0.8956, 0.5039], ["O", 0.0054, 0.155, 0.6705], ["O", 0.1005, 0.14, 0.9695], ["O", 0.5914, 0.6502, 0.6998], ["Ta", 0.3396, 0.4366, 0.5421], ["Ta", 0.0951, 0.8652, 0.7718], ["O", 0.9415, 0.9377, 0.6704], ["Nb", 0.7932, 0.8028, 0.9352], ["O", 0.7594, 0.9467, 0.9644], ["O", 0.1204, 0.6999, 0.79], ["O", 0.2555, 0.3439, 0.4282], ["Ta", 0.2056, 0.6423, 0.8798], ["O", 0.3369, 0.4773, 0.9781], ["Nb", 0.8496, 0.31, 0.5769], ["O", 0.5079, 0.0706, 0.6975], ["O", 0.4805, 0.7879, 0.6317], ["O", 0.4223, 0.4514, 0.7871], ["O", 0.5009, 0.3068, 0.9579], ["O", 0.1286, 0.1418, 0.4073], ["O", 0.7324, 0.4952, 0.4752], ["O", 0.601, 0.6508, 0.9919], ["O", 0.4356, 0.8427, 0.7002], ["O", 0.2226, 0.9286, 0.6663], ["O", 0.3389, 0.7588, 0.8953], ["O", 0.243, 0.5378, 0.5003], ["O", 0.7024, 0.5154, 0.7732], ["Ta", 0.197, 0.1214, 0.9224], ["O", 0.0738, 0.2359, 0.8927], ["O", 0.6981, 0.9657, 0.6477], ["O", 0.2782, 0.2733, 0.9323], ["O", 0.8733, 0.3143, 0.8402], ["O", 0.7488, 0.7247, 0.6432], ["Nb", 0.346, 0.0424, 0.8267], ["O", 0.7196, 0.4514, 0.9684], ["Ta", 0.3828, 0.4059, 0.9305], ["Nb", 0.701, 0.4883, 0.9158], ["O", 0.33, 0.1988, 0.7978], ["O", 0.5441, 0.2486, 0.641], ["O", 0.8427, 0.8406, 0.8856], ["O", 0.6193, 0.1158, 0.4077], ["O", 0.1087, 0.6189, 0.4004], ["O", 0.0397, 0.7202, 0.4795], ["Ta", 0.5829, 0.2272, 0.6925], ["O", 0.0361, 0.0163, 0.7419], ["O", 0.2485, 0.5287, 0.9155], ["O", 0.4703, 0.2834, 0.7312], ["O", 0.9842, 0.976, 0.436], ["O", 0.1819, 0.5256, 0.5681], ["O", 0.2916, 0.0068, 0.9517], ["O", 0.7896, 0.6335, 0.9322], ["Nb", 0.6995, 0.5385, 0.7202], ["O", 0.4406, 0.5235, 0.5774], ["O", 0.1795, 0.4024, 0.7838], ["O", 0.9996, 0.785, 0.7311], ["O", 0.7807, 0.2673, 0.4368], ["O", 0.0728, 0.5315, 0.8583], ["O", 0.6287, 0.1305, 0.9885], ["O", 0.4845, 0.4577, 0.424], ["O", 0.95, 0.7868, 0.9618], ["Nb", 0.9151, 0.8416, 0.463], ["O", 0.8336, 0.2972, 0.5249], ["O", 0.4411, 0.4572, 0.6507], ["O", 0.6281, 0.6287, 0.4005], ["O", 0.4357, 0.9411, 0.4266], ["O", 0.29, 0.5915, 0.8357], ["O", 0.5292, 0.5119, 0.9084], ["O", 0.7468, 0.1567, 0.6968], ["Nb", 0.3401, 0.4757, 0.4508], ["O", 0.4259, 0.4131, 0.4959], ["Ta", 0.4951, 0.7935, 0.8777], ["Ta", 0.3275, 0.7884, 0.6571], ["Nb", 0.6282, 0.8063, 0.6654], ["O", 0.9804, 0.915, 0.8127], ["O", 0.2432, 0.3146, 0.6319], ["Nb", 0.788, 0.4518, 0.8224], ["O", 0.014, 0.2247, 0.5856], ["O", 0.9093, 0.2585, 0.95], ["O", 0.853, 0.5951, 0.7046], ["O", 0.2144, 0.9487, 0.8143], ["O", 0.2529, 0.116, 0.716], ["O", 0.4451, 0.2996, 0.5667], ["O", 0.2838, 0.6359, 0.6778], ["Nb", 0.4665, 0.4891, 0.84], ["Ta", 0.9881, 0.9151, 0.8668], ["O", 0.4091, 0.8415, 0.9875], ["Ta", 0.5262, 0.3852, 0.604], ["Ta", 0.8926, 0.7651, 0.6897], ["O", 0.1227, 0.5, 0.6377], ["O", 0.9495, 0.4565, 0.4292], ["O", 0.1014, 0.996, 0.8972], ["O", 0.2163, 0.3115, 0.5502]]}, "definitions": "The barrier for holes is the channel's valence edge less the insulator's, and that for electrons is the insulator's conduction edge less the channel's. By our own rule, the glass's valence edge passes over one filled level for every 20 anions, which in oxides usually puts it 0.2 to 0.7 eV under the highest, and with nitrogen can put it further. Its conduction edge passes over up to as many empty levels that are spread over fewer than ten atoms.", "run_times": ["r²SCAN and HSE06 on the channel's crystal in our DFT code (8 atoms): 26 s on 16 vCPUs (Intel Xeon).", "melt, quench and vibrations of the glass with PET-MAD, 6 runs (98 atoms): 1,525 to 1,622 s each on 4 vCPUs (AMD EPYC).", "r²SCAN relaxation of the glass in our DFT code, 6 runs (98 atoms): 204 to 607 s each on 16 vCPUs (AMD EPYC, Intel Xeon).", "levels of the glass in our DFT code, once with HSE06 and twice with dielectric-dependent PBE0, 6 runs (98 atoms): 235 to 574 s each on 16 vCPUs (AMD EPYC, Intel Xeon).", "melt and quench of the insulator on the channel with PET-MAD, 10 runs (216 atoms): 1,036 to 6,922 s each on 16 vCPUs (AMD EPYC).", "r²SCAN relaxation of the stack in our DFT code, 10 runs (216 atoms): 163 to 424 s each on 16 vCPUs (AMD EPYC, Intel Xeon)."]}